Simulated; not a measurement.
{"material": "amorphous SiO₂/largely crystalline HfO₂ with an oxide layer of 75% La and 25% Tl", "family": "dipole layers between amorphous silica and largely crystalline hafnia", "design": {"dopant": "Tl", "codopant": "La", "share": 75}, "added_cations_1e14_per_cm2": {"La": 5.44, "Tl": 1.81}, "method": "Learned potentials made this structure. NEP89 quenched the two films, and PET-MAD relaxed them, and then, with every mass set to 25 u, melted the middle of the stack at 5000 K, held it at 3200 K for 4.5 ps, cooled it to 1400 K in 9 ps and then to 100 K, and relaxed it. r²SCAN at 500 eV (PAW, Γ point, dipole correction) then relaxed it for up to 12 steps, towards 0.12 eV/Å. Atoms tagged 0 stayed where the potentials put them, and those tagged 2 moved as one body. The undoped stacks' and crystalline oxides' values were calculated beforehand in the DFT code, with the same PAW files. A threshold shift is the vacuum step of a blank, which is the same stack with a layer of HfO₂, less this stack's.", "check_against_measurements": "This method missed its check: for six elements, differences between mean shifts were 0.32 V off, where 0.25 was allowed and predicting no change gives 0.44. That supports a large change's direction, and not its size. The other quantities are unchecked. No measured shift was compared for Tl.", "limits": "There is no silicon channel, gate metal or fixed charge, and the layer was put at the interface by hand. The potentials have no explicit long-range electrostatics. PET-MAD's energies favour large dipoles more than r²SCAN's do, so it probably exaggerates differences between layers. The slab's free faces can set its gap. The melt's height is fixed by an assumed volume for each oxide, which the added thickness mostly repeats.", "note": "This is one small glass. Its step scatters from glass to glass by 0.6 to 1.2 V, depending on the layer, so only the mean of many is a prediction. A state's shares are as the DFT code divides it among the atoms, and another division would give other shares.", "zero_of_the_shifts": "The blank only adds HfO₂ to HfO₂, which should shift nothing, yet its vacuum step lies 0.26 ± 0.05 V from that of the stack with no layer, for an unknown cause. So the zero of these shifts is unsure by about that much, and those from the blank were mostly more negative than the measured ones.", "threshold_shift_of_all_cells_V": {"mean": -0.825, "standard_error": 0.069, "cells": 127, "mean_from_the_stack_with_no_layer": -0.556}, "r2SCAN": {"vacuum_step_hafnia_less_silica_eV": -0.622, "slab_gap_eV": 4.137, "highest_filled_state_shares": {"O": 0.82, "Si": 0.01, "Hf": 0.03, "Tl": 0.14, "La": 0.01}, "lowest_empty_state_shares": {"O": 0.41, "Si": 0.0, "Hf": 0.57, "Tl": 0.0, "La": 0.02}, "threshold_shift_V": -0.645, "largest_force_left_eV_per_angstrom": 0.119, "dopants": {"La": {"effective_coordination_number": 5.54, "oxygen_bond_angstrom": 2.436, "share_of_its_oxygens_on_Si": 0.48, "share_of_its_oxygens_on_Hf": 0.7}, "Tl": {"effective_coordination_number": 3.67, "oxygen_bond_angstrom": 2.613, "share_of_its_oxygens_on_Si": 0.75, "share_of_its_oxygens_on_Hf": 0.62}}, "Si_O_Si_bridges": 38, "oxygens_on_one_Si": 21, "O_O_bonds": 0}, "structure_from_the_learned_potentials": {"cell_angstrom": [10.5, 10.5, 29.0], "elements": "O O Si O O O O O O Si Si O Si Si Si O O O Si O O O Si O O O Si Si O O Si O O O Si O Si O O Si O O O O O Si O Si O Si Si O O Si Si Si O O O O O Si O O O O Si Si O O O O Hf O O Hf Hf O O Hf O O O Hf O O O O O O O O O Hf O O O Hf Hf O O Hf O Hf O O Hf O Hf O Hf O O O Hf O Hf Hf O O O O O Hf Hf O Hf Hf Hf Hf O O O O O O Hf O O O O Hf O O O O O O Tl La O La O La La Tl La O La O O O", "tags": "011110111000001011111011111000010110111000100010011000110110111011010101211221211111222112112222112221111222212121111222221121121111112211222222111111111111111111", "positions_angstrom": [[4.499, 5.243, 7.896], [1.884, 2.635, 9.653], [5.38, 4.278, 11.818], [5.474, 8.418, 11.147], [5.737, 2.428, 16.586], [5.368, 9.921, 7.726], [6.293, 4.871, 13.063], [7.688, 9.173, 9.863], [9.859, 5.159, 10.647], [0.792, 3.009, 8.547], [7.914, 2.068, 6.272], [8.447, 5.785, 8.406], [2.76, 0.124, 5.532], [0.438, 2.083, 5.762], [9.019, 6.321, 9.87], [2.792, 8.955, 5.119], [9.991, 2.519, 11.721], [9.832, 7.779, 9.866], [10.139, 4.196, 11.971], [7.696, 6.772, 10.806], [3.093, 9.249, 11.944], [0.823, 3.657, 5.377], [3.846, 8.536, 10.737], [5.732, 1.136, 9.685], [9.209, 9.258, 12.117], [7.964, 1.242, 10.909], [0.696, 1.878, 16.528], [3.788, 9.513, 7.92], [1.086, 4.467, 7.828], [6.609, 2.054, 5.267], [2.963, 7.455, 5.95], [5.136, 5.246, 10.546], [4.731, 3.863, 5.642], [6.369, 3.163, 11.195], [4.692, 6.145, 9.278], [4.02, 1.155, 5.114], [1.046, 6.775, 14.709], [8.89, 4.639, 12.947], [5.916, 7.2, 8.93], [8.201, 5.135, 6.949], [9.337, 1.757, 5.519], [6.716, 5.608, 6.38], [10.042, 0.141, 10.121], [8.079, 3.522, 6.976], [2.84, 0.066, 7.151], [6.01, 0.874, 8.142], [3.53, 7.093, 9.99], [5.057, 2.26, 5.8], [9.622, 5.495, 6.178], [9.438, 1.67, 10.401], [6.398, 1.554, 11.123], [3.342, 8.028, 7.427], [1.396, 0.926, 5.072], [5.08, 5.308, 6.367], [4.748, 3.721, 16.871], [7.578, 4.084, 13.757], [7.493, 1.018, 7.463], [3.971, 3.88, 15.452], [0.023, 6.126, 15.864], [1.676, 6.366, 5.966], [3.985, 3.681, 12.361], [6.681, 7.929, 10.166], [9.77, 2.708, 9.212], [4.261, 6.503, 5.569], [3.542, 9.648, 9.526], [7.555, 2.476, 13.938], [0.707, 5.04, 6.316], [9.234, 9.218, 10.502], [0.707, 1.94, 7.344], [2.14, 1.729, 13.11], [5.08, 1.998, 7.413], [5.367, 0.906, 12.14], [8.982, 4.646, 22.389], [7.917, 3.323, 17.895], [9.562, 9.466, 14.949], [3.731, 2.059, 23.495], [7.231, 2.06, 23.497], [2.564, 7.241, 19.763], [5.48, 6.008, 23.87], [0.191, 0.543, 19.778], [1.715, 9.679, 20.268], [3.75, 3.308, 18.155], [2.892, 5.788, 17.549], [8.612, 9.224, 16.744], [0.227, 8.782, 22.113], [8.983, 3.203, 23.919], [3.73, 8.781, 22.11], [1.506, 0.625, 15.616], [5.293, 4.428, 20.285], [3.734, 6.06, 21.911], [5.524, 5.054, 17.418], [2.176, 5.598, 14.744], [7.225, 8.78, 22.112], [8.975, 9.894, 22.396], [7.228, 6.061, 21.911], [8.976, 0.76, 23.869], [2.167, 4.552, 20.242], [0.31, 3.713, 19.668], [5.478, 9.898, 22.399], [7.235, 3.531, 22.103], [1.98, 3.201, 23.912], [1.522, 9.427, 16.74], [9.329, 2.046, 19.815], [3.694, 2.369, 19.959], [0.166, 5.398, 18.437], [0.231, 6.062, 21.91], [5.483, 4.648, 22.388], [5.479, 0.763, 23.876], [0.227, 7.305, 23.499], [5.451, 9.636, 20.315], [3.729, 7.306, 23.499], [7.734, 4.523, 15.315], [8.975, 8.449, 23.924], [3.623, 0.614, 19.13], [7.744, 2.382, 16.02], [0.511, 0.638, 17.754], [7.523, 2.972, 19.837], [0.229, 2.058, 23.493], [1.978, 6.006, 23.866], [3.733, 3.53, 22.101], [1.979, 0.759, 23.866], [0.227, 0.811, 21.91], [5.167, 7.287, 19.389], [6.917, 8.159, 19.896], [7.225, 7.305, 23.5], [7.52, 0.43, 16.371], [2.549, 3.641, 13.888], [1.978, 9.893, 22.394], [3.878, 5.662, 19.34], [1.356, 4.87, 16.791], [0.642, 3.097, 17.722], [5.852, 1.928, 19.601], [7.869, 7.61, 15.942], [9.222, 9.681, 20.278], [3.736, 0.811, 21.912], [1.978, 8.449, 23.922], [3.57, 8.964, 19.641], [10.394, 8.612, 17.635], [7.226, 0.811, 21.913], [0.231, 3.531, 22.099], [5.476, 8.452, 23.928], [1.982, 4.645, 22.388], [8.979, 6.008, 23.868], [5.481, 3.205, 23.914], [7.135, 9.19, 18.238], [0.22, 7.054, 13.378], [8.376, 7.019, 19.239], [1.746, 8.146, 15.255], [4.513, 6.746, 15.773], [5.537, 0.393, 17.867], [8.948, 4.482, 20.313], [3.123, 1.382, 11.09], [9.733, 1.887, 15.738], [8.202, 5.679, 17.38], [10.464, 0.637, 13.711], [4.328, 10.042, 13.92], [0.179, 7.46, 19.813], [3.27, 9.1, 17.63], [8.661, 7.576, 13.659], [1.057, 4.316, 12.662], [1.42, 3.122, 15.542], [1.599, 2.084, 20.056]]}, "structure_after_r2SCAN": {"cell_angstrom": [10.5, 10.5, 29.0], "elements": "O O Si O O O O O O Si Si O Si Si Si O O O Si O O O Si O O O Si Si O O Si O O O Si O Si O O Si O O O O O Si O Si O Si Si O O Si Si Si O O O O O Si O O O O Si Si O O O O Hf O O Hf Hf O O Hf O O O Hf O O O O O O O O O Hf O O O Hf Hf O O Hf O Hf O O Hf O Hf O Hf O O O Hf O Hf Hf O O O O O Hf Hf O Hf Hf Hf Hf O O O O O O Hf O O O O Hf O O O O O O Tl La O La O La La Tl La O La O O O", "tags": "011110111000001011111011111000010110111000100010011000110110111011010101211221211111222112112222112221111222212121111222221121121111112211222222111111111111111111", "positions_angstrom": [[4.499, 5.243, 7.896], [1.875, 2.631, 9.638], [5.401, 4.194, 11.707], [5.482, 8.383, 11.12], [5.657, 2.118, 16.245], [5.368, 9.921, 7.726], [6.269, 4.784, 12.977], [7.707, 9.118, 9.818], [9.844, 5.078, 10.563], [0.792, 3.009, 8.547], [7.914, 2.068, 6.272], [8.447, 5.785, 8.406], [2.76, 0.124, 5.532], [0.438, 2.083, 5.762], [9.03, 6.286, 9.855], [2.792, 8.955, 5.119], [9.963, 2.426, 11.656], [9.852, 7.726, 9.831], [10.13, 4.096, 11.862], [7.71, 6.733, 10.797], [3.088, 9.187, 11.932], [0.823, 3.657, 5.377], [3.854, 8.486, 10.734], [5.714, 1.101, 9.68], [9.199, 9.15, 12.088], [7.969, 1.139, 10.813], [0.59, 1.688, 16.202], [3.788, 9.513, 7.92], [1.086, 4.467, 7.828], [6.609, 2.054, 5.267], [2.963, 7.455, 5.95], [5.187, 5.228, 10.496], [4.731, 3.863, 5.642], [6.425, 3.112, 11.083], [4.705, 6.14, 9.264], [4.02, 1.155, 5.114], [1.215, 6.658, 14.282], [8.877, 4.537, 12.84], [5.924, 7.192, 8.904], [8.201, 5.135, 6.949], [9.337, 1.757, 5.519], [6.716, 5.608, 6.38], [10.071, 0.063, 10.109], [8.079, 3.522, 6.976], [2.84, 0.066, 7.151], [6.01, 0.874, 8.142], [3.531, 7.057, 9.976], [5.057, 2.26, 5.8], [9.622, 5.495, 6.178], [9.439, 1.593, 10.333], [6.431, 1.498, 11.113], [3.342, 8.028, 7.427], [1.396, 0.926, 5.072], [5.08, 5.308, 6.367], [4.632, 3.38, 16.568], [7.546, 3.933, 13.601], [7.493, 1.018, 7.463], [3.961, 3.593, 15.12], [0.07, 6.096, 15.369], [1.676, 6.366, 5.966], [3.997, 3.536, 12.135], [6.695, 7.891, 10.153], [9.76, 2.656, 9.166], [4.261, 6.503, 5.569], [3.55, 9.608, 9.521], [7.444, 2.329, 13.667], [0.707, 5.04, 6.316], [9.241, 9.144, 10.477], [0.707, 1.94, 7.344], [2.144, 1.562, 12.897], [5.08, 1.998, 7.413], [5.406, 0.842, 12.12], [8.739, 4.312, 22.052], [7.788, 2.936, 17.621], [9.836, 9.204, 14.969], [3.488, 1.725, 23.157], [6.988, 1.726, 23.159], [2.366, 6.957, 19.451], [5.237, 5.674, 23.532], [0.002, 0.187, 19.403], [1.509, 9.374, 19.95], [3.588, 2.89, 17.756], [2.715, 5.453, 17.253], [8.546, 8.97, 16.592], [-0.016, 8.448, 21.776], [8.74, 2.869, 23.581], [3.487, 8.447, 21.773], [1.551, 0.499, 15.414], [4.973, 4.077, 19.968], [3.491, 5.726, 21.573], [5.38, 4.701, 17.169], [2.307, 5.464, 14.426], [6.982, 8.446, 21.774], [8.732, 9.56, 22.059], [6.985, 5.727, 21.573], [8.733, 0.426, 23.531], [1.908, 4.256, 19.9], [0.083, 3.4, 19.316], [5.235, 9.564, 22.062], [6.992, 3.197, 21.765], [1.736, 2.867, 23.575], [1.3, 9.2, 16.355], [9.162, 1.696, 19.522], [3.491, 2.054, 19.604], [-0.116, 5.131, 18.069], [-0.012, 5.728, 21.572], [5.24, 4.314, 22.05], [5.236, 0.429, 23.538], [-0.016, 6.971, 23.162], [5.217, 9.354, 19.989], [3.486, 6.972, 23.162], [7.755, 4.282, 15.165], [8.732, 8.115, 23.586], [3.422, 0.295, 18.786], [7.685, 2.08, 15.735], [0.224, 0.414, 17.371], [7.359, 2.537, 19.561], [-0.014, 1.724, 23.156], [1.735, 5.672, 23.528], [3.49, 3.196, 21.763], [1.736, 0.425, 23.529], [-0.016, 0.477, 21.572], [4.995, 6.991, 19.058], [6.721, 7.961, 19.585], [6.982, 6.971, 23.163], [7.494, 0.136, 16.05], [2.548, 3.476, 13.664], [1.735, 9.559, 22.057], [3.652, 5.401, 19.077], [1.114, 4.714, 16.465], [0.482, 2.87, 17.389], [5.646, 1.611, 19.235], [7.87, 7.369, 15.734], [8.951, 9.374, 19.947], [3.493, 0.477, 21.574], [1.735, 8.115, 23.584], [3.359, 8.688, 19.286], [10.324, 8.424, 17.526], [6.983, 0.477, 21.575], [-0.012, 3.197, 21.761], [5.233, 8.118, 23.591], [1.739, 4.311, 22.05], [8.736, 5.674, 23.53], [5.238, 2.871, 23.576], [6.918, 8.963, 17.911], [0.398, 6.96, 12.947], [8.165, 6.793, 18.972], [1.9, 8.017, 14.862], [4.357, 6.612, 15.599], [5.299, 0.101, 17.449], [8.685, 4.14, 19.96], [3.208, 1.314, 10.94], [9.682, 1.67, 15.312], [7.748, 5.343, 17.273], [10.547, 0.353, 13.44], [4.287, 10.024, 13.886], [-0.015, 7.137, 19.513], [3.039, 8.803, 17.292], [8.823, 7.235, 13.585], [1.062, 4.222, 12.481], [1.316, 2.998, 15.248], [1.369, 1.761, 19.68]]}, "run_times": ["melt and quench of 2 cells with the learned potential PET-MAD, 64 runs (162 atoms): 4,202 to 8,250 s each on 4 vCPUs (AMD EPYC).", "r²SCAN relaxation, 127 runs (162 atoms): 141 to 1,299 s each on 16 vCPUs (AMD EPYC, Intel Xeon).", "HSE06 single point, 4 runs (162 atoms): 503 to 770 s each on 16 vCPUs (AMD EPYC, Intel Xeon)."]}